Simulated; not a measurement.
{"formula": "Nd5Co21B4", "space_group": "P6/mmm", "property": "magnetic ground state among collinear orders", "method": {"name": "r²SCAN", "program": "our DFT code", "known_error": "On metals of V to Ni other than oxides and halides in our tests, it told rightly whether a magnet has a net moment or is an antiferromagnet in 82 of 96, made strong magnets' net moments 14% too large on average, and gave moments to 13 of 22 that have no magnetic order. Its competing phases and elements may have used any of our builds. Put on one zero, their energies agreed within 0.13 meV per atom in nine of ten, but about one magnetic run in fifty ended in another state."}, "notes": ["The moments are spins alone, and a site's is that within a sphere whose radius is about 0.4 of its atom's shortest bond.", "A label such as Nd1 counts that element's sites, in the structure's order.", "Moments that are too large can reverse the polarisation's sign, as they do in iron.", "Nd is calculated as trivalent, with its 4f electrons held in the core, so their moment and levels are left out. Its PAW file is pslibrary's, regenerated with an added f projector that was set by agreement with VASP.", "r²SCAN puts the magnetic metals Cr, Fe and Co too low in energy beside many of their compounds, so one that has been made can seem unstable, most of all where that element is among its competing phases.", "In our tests r²SCAN made most magnetic metals' net moments too large, a few by over half. A weak moment can be several times too large, and even a large one may not be real."], "caution": "Some of these results are doubtful; see the notes after them.", "values": {"magnetic_order_without_4f_moments": "ferromagnetic", "kind_of_order_is_decided_in_this_method": false, "net_moment_without_4f_moments_μB_per_formula_unit": 25.5, "magnetisation_without_4f_moments_T": 0.76, "site_moments_without_4f_moments_μB": {"Nd1": -0.19, "Nd2": -0.19, "Nd3": -0.22, "Co1": 1.92, "Co2": 1.86, "Co3": 1.9, "Co4": [1.26, 1.03], "Co5": [1.16, 1.04], "B": -0.08}, "spin_polarisation_at_fermi_level_percent_without_4f_moments": -59, "list_of_orders": [{"order": "parallel spins with another filling of the orbitals", "energy_meV_per_magnetic_atom": -6.4}, {"order": "parallel spins", "energy_meV_per_magnetic_atom": -4.1}, {"order": "spins opposed in none of the Co2–Co3 pairs at 2.39 Å, none of the Co1–Co4 pairs at 2.44 Å, none of the Co3–Co5 pairs at 2.46 Å and all of the Co4–Co5 pairs at 2.88 Å", "energy_meV_per_magnetic_atom": -1.3}, {"order": "spins opposed in all of the Co2–Co3 pairs at 2.39 Å, none of the Co1–Co4 pairs at 2.44 Å, none of the Co3–Co5 pairs at 2.46 Å and none of the Co4–Co5 pairs at 2.88 Å", "energy_meV_per_magnetic_atom": 89}]}, "structure": {"cell": {"a": 5.102, "c": 17.368}, "sites": [["Nd", "1a", 0, 0, 0], ["Nd", "2e", 0, 0, 0.195], ["Nd", "2e", 0, 0, 0.391], ["Co", "2c", "1/3", "2/3", 0], ["Co", "3g", 0.5, 0, 0.5], ["Co", "4h", "1/3", "2/3", 0.3903], ["Co", "6i", 0.5, 0, 0.1119], ["Co", "6i", 0.5, 0, 0.2778], ["B", "4h", "1/3", "2/3", 0.1947]], "relaxed_in": "r²SCAN", "starting_structure": "a measured one from the Crystallography Open Database"}, "ground_state": {"method": "r²SCAN", "program": "our DFT code", "energy_above_hull_meV_per_atom": 70}, "notes_on_the_results": {"notes": ["By their coarse meshes of k-points, the list's energies can be several meV off.", "The polarisation is averaged over about 0.1 eV, and is negative since it favours the minority spin.", "The magnetic order is undecided, since no other order was obtained on this structure. The values are for the one that reached it.", "This is the lowest state found from 86 collinear starts. The list's distances and energies, per Co, are from rougher runs with fewer k-points, on the structure to which parallel spins first relaxed. The lowest of them is this state. The list leaves out further states, from +4.2 up.", "Parallel spins gain 5.3 meV per Co by a distortion that changes the crystal's symmetry, to which an opposed start led. No other order was obtained there, so none is compared with it.", "A distortion to a lower symmetry shifts atoms by up to 0.03 Å, which is averaged out in the structure that is given."]}}